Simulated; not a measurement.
{"material": "amorphous SiO₂/largely crystalline HfO₂ with an oxide layer of 50% Dy and 50% Ta", "family": "dipole layers between amorphous silica and largely crystalline hafnia", "design": {"dopant": "Ta", "codopant": "Dy", "share": 50}, "added_cations_1e14_per_cm2": {"Dy": 3.63, "Ta": 3.63}, "method": "Learned potentials made this structure. NEP89 quenched the two films, and PET-MAD relaxed them, and then, with every mass set to 25 u, melted the middle of the stack at 5000 K, held it at 3200 K for 4.5 ps, cooled it to 1400 K in 9 ps and then to 100 K, and relaxed it. r²SCAN in our DFT code at 500 eV (PAW, Γ point, dipole correction) then relaxed it for up to 12 steps, towards 0.12 eV/Å. Atoms tagged 0 stayed where the potentials put them, and those tagged 2 moved as one body. The undoped stacks' and crystalline oxides' values were calculated beforehand in our DFT code, with the same PAW files. A threshold shift is the vacuum step of a blank, which is the same stack with a layer of HfO₂, less this stack's. The learned potential is poor for open 4f shells, so it melted Y in place of Dy, and only the DFT relaxation tells the two apart. There Dy is trivalent, with its 4f electrons held in the core, so their levels are left out of the gap.", "check_against_measurements": "This method missed its check: for six elements, differences between mean shifts were 0.32 V off, where 0.25 was allowed and predicting no change gives 0.44. That supports a large change's direction, and not its size. The other quantities are unchecked. Measured with Dy alone, in other stacks: about −0.25 V from a 1 nm cap, of which an unknown share reached the interface (Van Elshocht et al., Journal of Vacuum Science and Technology B 27, 209, 2009).", "limits": "There is no silicon channel, gate metal or fixed charge, and the layer was put at the interface by hand. The potentials have no explicit long-range electrostatics. PET-MAD's energies favour large dipoles more than r²SCAN's do, so it probably exaggerates differences between layers. The slab's free faces can set its gap. The melt's height is fixed by an assumed volume for each oxide, which the added thickness mostly repeats.", "note": "This is one small glass. Its step scatters from glass to glass by 0.6 to 1.2 V, depending on the layer, so only the mean of many is a prediction. A state's shares are as our DFT code divides it among the atoms, and another division would give other shares.", "caution": "Some of these results are doubtful; see the notes after them.", "zero_of_the_shifts": "The blank only adds HfO₂ to HfO₂, which should shift nothing, yet its vacuum step lies 0.26 ± 0.05 V from that of the stack with no layer, for an unknown cause. So the zero of these shifts is unsure by about that much, and those from the blank were mostly more negative than the measured ones. This layer's mean shift is negative from the blank and positive from the stack with no layer, so the calculation doesn't show which way it moves a threshold.", "threshold_shift_of_all_cells_V": {"mean": -0.116, "standard_error": 0.074, "cells": 128, "mean_from_the_stack_with_no_layer": 0.149}, "r2SCAN": {"vacuum_step_hafnia_less_silica_eV": -1.749, "slab_gap_eV": 4.193, "highest_filled_state_shares": {"O": 0.95, "Si": 0.03, "Hf": 0.0, "Ta": 0.0, "Dy": 0.02}, "lowest_empty_state_shares": {"O": 0.36, "Si": 0.03, "Hf": 0.02, "Ta": 0.58, "Dy": 0.01}, "threshold_shift_V": 0.695, "largest_force_left_eV_per_angstrom": 0.064, "dopants": {"Dy": {"effective_coordination_number": 4.92, "oxygen_bond_angstrom": 2.238, "share_of_its_oxygens_on_Si": 0.32, "share_of_its_oxygens_on_Hf": 0.5}, "Ta": {"effective_coordination_number": 4.44, "oxygen_bond_angstrom": 1.899, "share_of_its_oxygens_on_Si": 0.17, "share_of_its_oxygens_on_Hf": 0.5}}, "Si_O_Si_bridges": 43, "oxygens_on_one_Si": 10, "O_O_bonds": 0}, "structure_from_the_learned_potentials": {"cell_angstrom": [10.5, 10.5, 30.0], "elements": "O Si O O O Si Si Si Si O O Si O O Si O O Si O O O Si O O O O O Si Si Si O O O O O Si O Si O Si O O O Si Si O O O Si Si O O Si O Si O O O O O O Si O O Si O O O O O O Si Hf O O Hf O Hf O Hf O O Hf O Hf O O O O O Hf Hf Hf O O Hf O O O Hf O Hf O Hf O O O O Hf Hf Hf Hf O Hf O O O Hf O O O O O Hf O Hf O O O O Hf O O O O Hf O O O O O Hf O O O O Ta O O Dy Dy O O O Dy Ta O O O O Ta O O Dy O O O Ta", "tags": "000101101000011110101101111000110100010111000001100111101000011001010111222211211122221111112221221122221111221112222112212122111112211121222211111111111111111111111111", "positions_angstrom": [[9.705, 2.914, 5.509], [5.353, 4.503, 6.92], [2.316, 9.972, 6.034], [6.352, 3.569, 10.695], [0.91, 6.389, 7.85], [9.698, 6.249, 12.185], [6.044, 0.21, 11.698], [0.956, 6.766, 6.251], [2.001, 7.278, 11.93], [6.154, 0.969, 8.116], [7.594, 1.298, 5.948], [10.492, 2.656, 8.66], [0.578, 3.699, 7.564], [7.702, 8.748, 10.101], [4.997, 2.756, 11.044], [1.836, 7.372, 10.313], [1.738, 0.026, 10.828], [9.18, 1.547, 6.286], [5.332, 10.138, 10.348], [6.654, 5.392, 6.541], [0.119, 4.897, 12.01], [1.586, 1.108, 12.092], [1.204, 1.643, 9.038], [0.915, 3.271, 15.546], [8.616, 6.236, 13.344], [5.44, 1.641, 12.133], [5.88, 1.846, 16.309], [7.882, 5.614, 7.546], [3.874, 9.891, 6.571], [2.011, 6.292, 9.036], [0.508, 7.26, 12.611], [6.478, 6.269, 10.234], [5.508, 2.968, 6.403], [3.064, 6.155, 12.282], [10.183, 0.298, 5.936], [0.75, 9.684, 6.5], [4.953, 0.424, 5.868], [7.818, 7.172, 9.849], [9.308, 1.839, 7.885], [3.857, 4.863, 12.877], [9.775, 10.471, 10.073], [4.022, 3.887, 11.584], [0.666, 5.363, 5.428], [6.073, 1.426, 6.55], [3.725, 6.947, 6.733], [9.153, 5.271, 6.702], [5.13, 4.514, 8.541], [1.801, 4.862, 9.866], [0.821, 3.977, 10.896], [10.303, 4.247, 6.243], [4.221, 5.457, 6.276], [10.078, 3.426, 9.992], [0.782, 0.124, 9.486], [9.135, 8.96, 12.239], [6.344, 4.752, 9.628], [3.804, 10.355, 8.135], [1.495, 2.648, 11.583], [2.442, 7.147, 5.797], [4.506, 8.368, 6.496], [0.769, 9.697, 8.133], [0.193, 8.203, 6.034], [8.64, 9.755, 10.981], [7.606, 0.405, 11.497], [7.91, 7.113, 8.197], [4.909, 0.551, 9.085], [2.615, 8.577, 12.813], [7.689, 4.542, 8.768], [4.374, 1.942, 9.775], [3.37, 6.848, 8.329], [5.52, 9.688, 12.892], [9.094, 6.576, 10.681], [2.132, 4.28, 15.164], [0.889, 6.57, 24.134], [0.88, 2.567, 22.566], [0.888, 5.093, 22.75], [4.386, 1.316, 24.146], [2.102, 5.186, 18.156], [1.188, 4.811, 19.815], [2.638, 5.419, 24.566], [4.386, 10.214, 20.055], [7.531, 6.752, 19.657], [5.195, 5.279, 13.641], [6.136, 3.979, 23.04], [6.138, 0.167, 24.572], [0.885, 1.312, 24.146], [7.884, 10.346, 22.752], [6.138, 9.224, 20.912], [4.23, 2.951, 18.406], [2.825, 9.0, 20.959], [5.839, 1.286, 20.188], [4.197, 5.0, 17.614], [7.603, 2.256, 20.475], [7.887, 6.568, 24.137], [4.383, 7.816, 22.558], [0.886, 10.348, 22.744], [4.893, 8.599, 17.173], [2.635, 2.609, 24.52], [7.882, 2.569, 22.56], [2.585, 3.834, 20.967], [7.795, 8.622, 19.94], [6.139, 7.859, 24.514], [7.886, 1.317, 24.144], [4.388, 10.344, 22.757], [2.636, 3.977, 23.044], [8.824, 1.984, 16.988], [6.213, 3.731, 21.011], [0.914, 2.77, 19.142], [6.36, 7.986, 15.787], [6.136, 9.23, 23.042], [9.636, 9.233, 23.03], [4.108, 6.93, 20.618], [0.937, 8.153, 20.353], [9.58, 8.872, 20.902], [4.387, 6.563, 24.141], [2.63, 7.862, 24.511], [9.629, 2.613, 24.522], [7.882, 7.818, 22.551], [0.086, 2.723, 17.217], [3.02, 0.86, 12.988], [9.638, 5.424, 24.564], [4.386, 5.092, 22.751], [4.147, 10.379, 18.078], [9.637, 7.864, 24.501], [4.388, 3.0, 20.357], [4.383, 2.565, 22.561], [2.635, 9.23, 23.036], [4.553, 5.262, 19.652], [3.092, 1.238, 20.478], [9.573, 4.165, 20.812], [3.948, 9.81, 15.439], [8.67, 5.155, 19.354], [9.638, 0.169, 24.562], [6.137, 5.417, 24.565], [2.218, 6.481, 20.62], [9.277, 9.254, 18.103], [0.89, 1.446, 20.589], [2.632, 0.167, 24.565], [7.81, 3.816, 15.184], [7.886, 5.096, 22.749], [0.889, 7.818, 22.548], [6.134, 2.61, 24.515], [9.635, 3.981, 23.045], [9.371, 1.322, 20.531], [6.135, 4.745, 16.937], [1.252, 0.93, 17.1], [7.648, 3.433, 18.811], [7.188, 3.071, 16.72], [9.957, 4.623, 17.866], [0.668, 8.764, 16.017], [6.986, 5.774, 14.742], [3.775, 1.613, 16.772], [3.371, 3.795, 16.148], [0.502, 0.611, 13.135], [1.488, 8.17, 18.338], [10.33, 9.256, 13.894], [8.026, 8.581, 16.549], [8.856, 6.932, 16.424], [1.657, 5.791, 15.333], [2.752, 4.01, 13.708], [6.787, 9.055, 18.089], [0.593, 9.718, 17.64], [10.372, 6.46, 19.62], [4.508, 8.168, 19.192], [0.61, 6.524, 16.968], [8.652, 9.682, 15.257], [4.084, 6.863, 16.918], [0.912, 10.216, 19.587], [3.792, 9.798, 13.594]]}, "structure_after_r2SCAN": {"cell_angstrom": [10.5, 10.5, 30.0], "elements": "O Si O O O Si Si Si Si O O Si O O Si O O Si O O O Si O O O O O Si Si Si O O O O O Si O Si O Si O O O Si Si O O O Si Si O O Si O Si O O O O O O Si O O Si O O O O O O Si Hf O O Hf O Hf O Hf O O Hf O Hf O O O O O Hf Hf Hf O O Hf O O O Hf O Hf O Hf O O O O Hf Hf Hf Hf O Hf O O O Hf O O O O O Hf O Hf O O O O Hf O O O O Hf O O O O O Hf O O O O Ta O O Dy Dy O O O Dy Ta O O O O Ta O O Dy O O O Ta", "tags": "000101101000011110101101111000110100010111000001100111101000011001010111222211211122221111112221221122221111221112222112212122111112211121222211111111111111111111111111", "positions_angstrom": [[9.705, 2.914, 5.509], [5.353, 4.503, 6.92], [2.316, 9.972, 6.034], [6.352, 3.561, 10.685], [0.91, 6.389, 7.85], [9.671, 6.253, 12.155], [6.021, 0.234, 11.693], [0.956, 6.766, 6.251], [1.961, 7.287, 11.901], [6.154, 0.969, 8.116], [7.594, 1.298, 5.948], [10.492, 2.656, 8.66], [0.578, 3.699, 7.564], [7.665, 8.77, 10.054], [4.983, 2.769, 11.022], [1.803, 7.385, 10.288], [1.718, 0.025, 10.823], [9.18, 1.547, 6.286], [5.302, 10.141, 10.355], [6.654, 5.392, 6.541], [0.108, 4.913, 11.99], [1.557, 1.117, 12.078], [1.204, 1.643, 9.038], [0.734, 3.264, 15.354], [8.58, 6.222, 13.305], [5.407, 1.663, 12.129], [5.759, 1.789, 16.152], [7.882, 5.614, 7.546], [3.874, 9.891, 6.571], [2.011, 6.292, 9.036], [0.463, 7.286, 12.574], [6.467, 6.272, 10.226], [5.508, 2.968, 6.403], [3.022, 6.168, 12.254], [10.183, 0.298, 5.936], [0.75, 9.684, 6.5], [4.953, 0.424, 5.868], [7.795, 7.188, 9.837], [9.308, 1.839, 7.885], [3.805, 4.867, 12.834], [9.757, 10.484, 10.056], [4.014, 3.917, 11.531], [0.666, 5.363, 5.428], [6.073, 1.426, 6.55], [3.725, 6.947, 6.733], [9.153, 5.271, 6.702], [5.13, 4.514, 8.541], [1.8, 4.864, 9.861], [0.813, 3.985, 10.884], [10.303, 4.247, 6.243], [4.221, 5.457, 6.276], [10.068, 3.429, 9.986], [0.769, 0.126, 9.479], [9.048, 8.96, 12.193], [6.344, 4.752, 9.625], [3.804, 10.355, 8.135], [1.481, 2.652, 11.564], [2.442, 7.147, 5.797], [4.506, 8.368, 6.496], [0.769, 9.697, 8.133], [0.193, 8.203, 6.034], [8.593, 9.78, 10.934], [7.576, 0.446, 11.447], [7.91, 7.113, 8.197], [4.909, 0.551, 9.085], [2.583, 8.59, 12.751], [7.689, 4.542, 8.768], [4.366, 1.944, 9.762], [3.37, 6.848, 8.329], [5.511, 9.702, 12.878], [9.076, 6.591, 10.658], [1.98, 4.256, 15.035], [0.755, 6.562, 23.984], [0.746, 2.56, 22.416], [0.754, 5.085, 22.6], [4.253, 1.308, 23.996], [1.977, 5.166, 18.028], [1.047, 4.787, 19.67], [2.504, 5.411, 24.416], [4.26, 10.192, 19.931], [7.413, 6.738, 19.516], [5.125, 5.276, 13.625], [6.002, 3.971, 22.89], [6.004, 0.16, 24.423], [0.751, 1.305, 23.996], [7.75, 10.338, 22.602], [6.015, 9.21, 20.776], [4.12, 2.897, 18.266], [2.688, 8.978, 20.812], [5.71, 1.274, 20.06], [4.062, 4.951, 17.473], [7.469, 2.244, 20.33], [7.753, 6.561, 23.987], [4.249, 7.808, 22.409], [0.753, 10.34, 22.595], [4.771, 8.554, 17.068], [2.501, 2.602, 24.371], [7.748, 2.561, 22.411], [2.442, 3.81, 20.817], [7.667, 8.604, 19.812], [6.005, 7.851, 24.364], [7.752, 1.309, 23.995], [4.254, 10.336, 22.608], [2.503, 3.969, 22.895], [8.711, 1.926, 16.886], [6.088, 3.729, 20.86], [0.789, 2.738, 18.983], [6.251, 7.937, 15.693], [6.002, 9.223, 22.892], [9.502, 9.226, 22.881], [3.963, 6.889, 20.485], [0.801, 8.134, 20.2], [9.454, 8.854, 20.764], [4.253, 6.556, 23.991], [2.496, 7.854, 24.362], [9.495, 2.605, 24.372], [7.748, 7.811, 22.402], [-0.036, 2.702, 17.051], [2.988, 0.864, 12.98], [9.504, 5.416, 24.414], [4.252, 5.085, 22.601], [4.026, 10.349, 17.966], [9.503, 7.856, 24.352], [4.258, 2.989, 20.211], [4.249, 2.557, 22.411], [2.501, 9.222, 22.887], [4.399, 5.222, 19.511], [2.963, 1.219, 20.346], [9.441, 4.19, 20.646], [3.843, 9.759, 15.382], [8.542, 5.147, 19.168], [9.504, 0.161, 24.412], [6.003, 5.409, 24.415], [2.073, 6.457, 20.488], [9.173, 9.223, 17.976], [0.773, 1.439, 20.449], [2.498, 0.159, 24.415], [7.729, 3.768, 15.089], [7.752, 5.088, 22.599], [0.755, 7.81, 22.398], [6.0, 2.602, 24.366], [9.501, 3.973, 22.895], [9.247, 1.34, 20.418], [6.008, 4.691, 16.801], [1.153, 0.913, 16.937], [7.519, 3.412, 18.653], [7.063, 3.007, 16.594], [9.851, 4.585, 17.712], [0.556, 8.713, 15.909], [6.939, 5.746, 14.691], [3.652, 1.564, 16.638], [3.178, 3.734, 16.054], [0.457, 0.63, 13.107], [1.412, 8.181, 18.206], [10.263, 9.272, 13.825], [7.916, 8.545, 16.442], [8.714, 6.872, 16.36], [1.539, 5.773, 15.222], [2.679, 4.004, 13.614], [6.674, 9.034, 17.97], [0.485, 9.71, 17.509], [10.255, 6.461, 19.405], [4.404, 8.132, 19.081], [0.496, 6.519, 16.867], [8.538, 9.636, 15.141], [3.968, 6.82, 16.807], [0.773, 10.21, 19.447], [3.766, 9.791, 13.537]]}, "notes_on_the_results": {"known_limit": "Where our DFT code holds a lanthanide's 4f shell in the core, it uses pslibrary's PAW files with an added f projector. That projector was set by agreement with VASP, so a repeat in VASP isn't wholly independent. "}, "run_times": ["melt and quench of 2 cells with the learned potential PET-MAD, 64 runs (168 atoms): 2,017 to 6,355 s each on 4 vCPUs (AMD EPYC, Intel Xeon).", "r²SCAN relaxation in our DFT code, 128 runs (168 atoms): 111 to 1,017 s each on 16 vCPUs (AMD EPYC, Intel Xeon).", "HSE06 single point in our DFT code, 4 runs (168 atoms): 610 to 1,222 s each on 16 vCPUs (AMD EPYC, Intel Xeon)."]}